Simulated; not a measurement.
{"formula": "PbHgCdF6", "space_group": "P-31c", "property": "refractive index and optical absorption", "method": {"name": "r²SCAN by independent particles, moved to HSE06's gap, without excitons, local fields, phonons or spin–orbit coupling", "program": "dft", "known_error": "In our tests on 54 crystals with direct gaps over 1.2 eV, it missed the refractive index measured below the gap by 3% on average, while Abbe numbers were about a quarter too high, and absorption near the edge was often only half the measured."}, "notes": ["If p, d or f levels of Pb and Hg form a band edge, spin–orbit coupling mixes them, which can shrink the spread between polarisations.", "The onsets share the error of HSE06's gap. In our tests on 150 semiconductors to which it gave 1 to 4 eV, HSE06 missed the measured gap by 0.3 eV on average, and was up to about 1 eV too narrow in ionic ones.", "In our tests on five halides of Tl or Pb, HSE06's gap with the coupling was 0.4 to 1.0 eV narrower than the measured one.", "Coordinates of k are in the reciprocal axes of the conventional cell.", "The remaining notes are on the crystal's structure and ground state.", "Without spin–orbit coupling, the gap in r²SCAN of a halide of Tl or Pb is typically about 10% too narrow."], "caution": "Some of these results are doubtful; see the notes after them.", "values": {"refractive_index_at_long_wavelengths": 1.69, "electronic_permittivity": 2.86, "refractive_index_at_589_nm": 1.73, "refractive_index_at_589_nm_by_polarisation": {"across c": 1.74, "along c": 1.7}, "birefringence_at_long_wavelengths": 0.033, "birefringence_at_589_nm": 0.033, "abbe_number": 27, "onset_of_direct_absorption_at_1_per_μm_eV": 4.42, "onset_above_band_gap_eV": 0.55, "onset_of_direct_absorption_at_10_per_μm_eV": 4.55, "direct_absorption_at_589_nm_per_μm": 0, "efficiency_of_an_ideal_solar_cell_0.5_μm_thick_by_direct_absorption_percent": 0.0}, "structure": {"cell": {"a": 5.992, "c": 9.925}, "sites": [["Pb", "2b", 0, 0, 0], ["Hg", "2c", "1/3", "2/3", 0.25], ["Cd", "2d", "2/3", "1/3", 0.25], ["F", "12i", 0.0099, 0.3488, 0.635]], "relaxed_in": "r²SCAN", "starting_structure": "a calculated one from the Alexandria database"}, "ground_state": {"method": "r²SCAN", "program": "dft", "energy_above_hull_meV_per_atom": 65, "magnetic_order": "none"}, "notes_on_the_results": {"notes": ["Every transition is moved up by 1.01 eV, which makes the least direct gap 4.42 eV, as in HSE06. The band gap in HSE06 is 3.87 eV, and without phonons nothing is absorbed between the two.", "The transition across r²SCAN's least direct gap, at a point near k = (0.1, 0, 0), is allowed: its Kane energy 2|p|²/m is 1.46 eV, as a mean over polarisations (0.00 across c and 4.4 along c).", "Some polarisation reaches 1 per μm at 4.42 eV, and at 4.53 eV all of them do, a spread of 0.11 eV. By axis, it is first reached at 4.53 eV across c and 4.42 eV along c.", "Up to 11 eV, the mean ε₂, smoothed by 0.1 eV, has peaks of 2.4 at 4.8 eV, 0.80 at 5.7 eV and 3.0 at 7.5 eV.", "Spin–orbit coupling, which is left out, narrows the least direct gap by 0.08 eV, and may move the onsets by as much."]}, "run_times": {"this_property": ["HSE06 single point with band energies (18 atoms, 48 k-points, bands at 7 k-points): 48 s on 16 vCPUs (Intel Xeon).", "r²SCAN single point with independent-particle optics (18 atoms, 75 k-points, 159 bands, k·p interpolation between the k-points): 1.7 min on 4 vCPUs (Intel Xeon).", "r²SCAN single point with independent-particle optics (18 atoms, 75 k-points, 1 k-point for the optics, 31 empty bands): 24 s on 4 vCPUs (Intel Xeon).", "Together these used 21 vCPU-minutes."]}}